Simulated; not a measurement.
{"formula": "C10H4F2O2S", "space_group": "Pnma", "property": "spin–orbit splittings at the band edges", "method": {"name": "r²SCAN with spin–orbit coupling", "program": "dft", "known_error": "In our tests on 11 semiconductors with no atom heavier than tellurium, r²SCAN's split-off energies were typically 5% under the measured ones (in Carrier and Wei, arXiv:cond-mat/0403409), while its gaps are usually too narrow, and its spin splittings have had only one test against measurement (Sakano et al., arXiv:1205.3005)."}, "notes": ["The bands, and so the gap, were made self-consistent with spin–orbit coupling, with no atom moved.", "The crystal has an inversion, which with time reversal keeps every level twofold, so no band's spins are split.", "Coordinates of k are in the reciprocal axes of the conventional cell.", "The remaining notes are on the crystal's structure and ground state.", "In a crystal of molecules, the gap in r²SCAN+rVV10 was typically 35 to 45% narrower than by G₀W₀ in our tests."], "values": {"r²SCAN_gap_without_the_coupling_eV": 3.51, "r²SCAN_gap_with_the_coupling_eV": 3.51, "valence_top_at": "Γ", "conduction_bottom_at": "zone-boundary point k = (0, 0, 0.5)", "valence_spin_splitting_meV": 0, "valence_spin_splitting_coefficient_α_eV_Å": 0, "conduction_spin_splitting_meV": 0, "conduction_spin_splitting_coefficient_α_eV_Å": 0}, "structure": {"cell": {"a": 19.739, "b": 11.493, "c": 3.65}, "sites": [["C", "8d", 0.0092, 0.1894, 0.1897], ["C", "8d", 0.0652, 0.1314, 0.3216], ["C", "8d", 0.1217, 0.1894, 0.4567], ["C", "8d", 0.2105, 0.6416, 0.3071], ["C", "8d", 0.2297, 0.1885, 0.694], ["H", "8d", 0.0337, 0.6405, 0.9117], ["H", "8d", 0.1968, 0.5512, 0.3343], ["O", "8d", 0.1743, 0.124, 0.5891], ["S", "4c", 0.3456, 0.25, 0.9144], ["F", "8d", 0.067, 0.0141, 0.3256]], "relaxed_in": "r²SCAN+rVV10", "starting_structure": "a measured one from the Crystallography Open Database"}, "ground_state": {"method": "r²SCAN+rVV10", "program": "dft", "energy_above_hull_meV_per_atom": 377, "magnetic_order": "none"}, "notes_on_the_results": {"notes": ["Without the coupling, neither edge is a threefold level that lies clear of the other bands, so no split-off energy is given."]}, "run_times": {"this_property": ["r²SCAN single point, 2 runs (76 atoms): 14 s (12 k-points) and 30 s (60 k-points) on 16 vCPUs (Intel Xeon).", "r²SCAN single point with band energies, 3 runs (76 atoms, 12 k-points): from 15 s (bands at 6 k-points) to 31 s (bands at 16 k-points) on 16 vCPUs, summing to 63 s.", "r²SCAN+SOC single point with band energies (76 atoms, 12 k-points, with a search for the band edges over many further k-points): 61 s on 16 vCPUs (Intel Xeon).", "Together these used 45 vCPU-minutes."]}}